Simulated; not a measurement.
{"formula": "La3BiTe6", "space_group": "Cmc2_1", "property": "spin–orbit splittings at the band edges", "method": {"name": "r²SCAN with spin–orbit coupling", "program": "dft", "known_error": "In our tests on 11 semiconductors with no atom heavier than tellurium, r²SCAN's split-off energies were typically 5% under the measured ones (in Carrier and Wei, arXiv:cond-mat/0403409), while its gaps are usually too narrow, and its spin splittings have had only one test against measurement (Sakano et al., arXiv:1205.3005)."}, "notes": ["The bands, and so the gap, were made self-consistent with spin–orbit coupling, with no atom moved.", "Coordinates of k are in the reciprocal axes of the conventional cell.", "The remaining notes are on the crystal's structure and ground state.", "The ground state's band edges weren't searched for again with spin–orbit coupling, so its gap with that may be too wide. The ground state's two gaps alone don't show whether spin–orbit coupling has inverted the bands.", "Without spin–orbit coupling, the gap in r²SCAN+rVV10 of a compound of Pb, Bi or Po can be far wider than the real one, as it is in PbTe and Bi₂Te₃.", "With spin–orbit coupling a gap in r²SCAN+rVV10 is usually too narrow, unless the bands are inverted, so it needn't be nearer the real one than the gap without."], "caution": "Some of these results are doubtful; see the notes after them.", "values": {"r²SCAN_gap_without_the_coupling_eV": 0.83, "r²SCAN_gap_with_the_coupling_eV": 0.53, "valence_top_at": "Γ", "conduction_bottom_at": "near k = (0, 0.92, 0)", "valence_spin_splitting_meV": 0, "valence_spin_splitting_coefficient_α_eV_Å": 0.08, "conduction_spin_splitting_meV": 37, "conduction_spin_splitting_coefficient_α_eV_Å": 0.54}, "structure": {"cell": {"a": 12.348, "b": 15.447, "c": 7.78}, "sites": [["La", "4a", 0, 0.094, 0], ["La", "8b", 0.182, 0.4009, 0.1134], ["Bi", "4a", 0, 0.3233, 0.6282], ["Te", "4a", 0, 0.2648, 0.2577], ["Te", "4a", 0, 0.4946, 0.8697], ["Te", "8b", 0.1655, 0.0367, 0.3034], ["Te", "8b", 0.1703, 0.2362, 0.8277]], "relaxed_in": "r²SCAN+rVV10", "starting_structure": "a calculated one from the Alexandria database"}, "ground_state": {"method": "r²SCAN+rVV10", "program": "dft", "energy_above_hull_meV_per_atom": 87, "magnetic_order": "none"}, "notes_on_the_results": {"notes": ["In so narrow a gap the coupling may have inverted the bands, which this calculation doesn't check.", "Without the coupling, neither edge is a threefold level that lies clear of the other bands, so no split-off energy is given.", "Spins at the valence edge: the band's two branches lie within 1 meV of each other. Near Γ they part by 2αk, with a linear coefficient α of 0.08 eV Å along [1 0 0], under 0.05 along [0 1 0], and next to nothing at right angles to both. The spins circle round the point at right angles to k, in Rashba's pattern. Their component along any one axis makes up at most 79% of their squared length, with each direction of k weighted by its splitting squared. But the spin–orbit field that splits the branches keeps less to one axis than the spins do, since they follow it more fully along some axes than along others. The field's share, which is the largest α² over the sum of α² along α's three principal axes, is 75%, and counts as the overall share. Rashba's pattern makes up 91% of the spins' squared length, with the same weights.", "Spins at the conduction edge: the band's two branches lie 37 meV apart. The edge lies 0.034 Å⁻¹ from the zone-boundary point k = (0, 1, 0), where time reversal makes them meet, and 9.6 meV lower than the band there. Near that point they part by 2αk, with a linear coefficient α of 0.54 eV Å along [0 1 0], 0.07 along [1 0 0], and next to nothing at right angles to both. The spins keep mostly to one axis, along [1 0 0]. Their component along it makes up 99% of their squared length, with each direction of k weighted by its splitting squared. Rashba's pattern makes up 40% of the spins' squared length, with the same weights."]}, "run_times": {"this_property": ["r²SCAN single point, 2 runs (20 atoms): 42 s (3×3×3 k-mesh) and 74 s (54 k-points) on 4 vCPUs (Intel Xeon).", "r²SCAN single point with band energies, 2 runs (20 atoms, 36 k-points): 12 s (bands at 8 k-points) and 59 s (bands at 56 k-points) on 16 vCPUs.", "r²SCAN+SOC single point with band energies (20 atoms, 24 k-points, with a search for the band edges over many further k-points): 3.6 min on 16 vCPUs (AMD EPYC).", "Together these used 85 vCPU-minutes."]}}